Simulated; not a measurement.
{"formula": "C15H19CoO", "space_group": "P-1", "property": "electric field gradients and quadrupole couplings", "method": {"name": "r²SCAN+rVV10", "program": "dft", "known_error": "In our tests on 74 crystals, 83 quadrupole couplings of various elements lay typically 10% from the measured ones, and within 25% four times in five, though small ones can be far off."}, "notes": ["The gradients are for atoms at rest. Vzz is the tensor's principal value of largest size. A coupling is the size of eQVzz/h, for the isotope's tabulated quadrupole moment Q (Stone, IAEA, INDC(NDS)-0833, 2021). A site's number counts its element's sites in the structure's order.", "Our tests had no ²H. Where water or a CH₃, NH₃ or NH₄ group turns, a measured coupling is an average, and can be far smaller.", "The remaining notes are on the crystal's structure and ground state.", "In a crystal of molecules, the gap in r²SCAN+rVV10 was typically 35 to 45% narrower than by G₀W₀ in our tests."], "values": {"sites": {"Co": {"Vzz_1e21_V_per_m2": 10.5, "asymmetry": 0.21, "Vzz_axis": "at 32° to its shortest bond (to C)", "isotope": "59Co", "quadrupole_coupling_size_MHz": 107, "highest_NQR_line_MHz": 22.8}, "H1": {"Vzz_1e21_V_per_m2": 2.82, "asymmetry": 0.03, "isotope": "2H", "quadrupole_coupling_size_MHz": 0.195, "highest_NQR_line_MHz": 0.148}, "H2": {"Vzz_1e21_V_per_m2": 2.8, "asymmetry": 0.02, "isotope": "2H", "quadrupole_coupling_size_MHz": 0.194, "highest_NQR_line_MHz": 0.146}, "H3": {"Vzz_1e21_V_per_m2": 2.73, "asymmetry": 0.03, "isotope": "2H", "quadrupole_coupling_size_MHz": 0.188, "highest_NQR_line_MHz": 0.143}, "H4": {"Vzz_1e21_V_per_m2": 2.72, "asymmetry": 0.03, "isotope": "2H", "quadrupole_coupling_size_MHz": 0.188, "highest_NQR_line_MHz": 0.143}, "H5": {"Vzz_1e21_V_per_m2": 2.79, "asymmetry": 0.02, "isotope": "2H", "quadrupole_coupling_size_MHz": 0.193, "highest_NQR_line_MHz": 0.146}, "H6": {"Vzz_1e21_V_per_m2": 2.78, "asymmetry": 0.03, "isotope": "2H", "quadrupole_coupling_size_MHz": 0.192, "highest_NQR_line_MHz": 0.146}, "H7": {"Vzz_1e21_V_per_m2": 2.75, "asymmetry": 0.03, "isotope": "2H", "quadrupole_coupling_size_MHz": 0.19, "highest_NQR_line_MHz": 0.144}, "H8": {"Vzz_1e21_V_per_m2": 2.79, "asymmetry": 0.02, "isotope": "2H", "quadrupole_coupling_size_MHz": 0.193, "highest_NQR_line_MHz": 0.146}, "H9": {"Vzz_1e21_V_per_m2": 2.73, "asymmetry": 0.03, "isotope": "2H", "quadrupole_coupling_size_MHz": 0.189, "highest_NQR_line_MHz": 0.143}, "H10": {"Vzz_1e21_V_per_m2": 2.81, "asymmetry": 0.02, "isotope": "2H", "quadrupole_coupling_size_MHz": 0.195, "highest_NQR_line_MHz": 0.147}, "H11": {"Vzz_1e21_V_per_m2": 2.74, "asymmetry": 0.03, "isotope": "2H", "quadrupole_coupling_size_MHz": 0.19, "highest_NQR_line_MHz": 0.143}, "H12": {"Vzz_1e21_V_per_m2": 2.96, "asymmetry": 0.06, "isotope": "2H", "quadrupole_coupling_size_MHz": 0.204, "highest_NQR_line_MHz": 0.156}, "H13": {"Vzz_1e21_V_per_m2": 2.83, "asymmetry": 0.02, "isotope": "2H", "quadrupole_coupling_size_MHz": 0.196, "highest_NQR_line_MHz": 0.148}, "H14": {"Vzz_1e21_V_per_m2": 2.74, "asymmetry": 0.03, "isotope": "2H", "quadrupole_coupling_size_MHz": 0.189, "highest_NQR_line_MHz": 0.143}, "H15": {"Vzz_1e21_V_per_m2": 3.01, "asymmetry": 0.06, "isotope": "2H", "quadrupole_coupling_size_MHz": 0.208, "highest_NQR_line_MHz": 0.159}, "H16": {"Vzz_1e21_V_per_m2": 2.99, "asymmetry": 0.05, "isotope": "2H", "quadrupole_coupling_size_MHz": 0.207, "highest_NQR_line_MHz": 0.157}, "H17": {"Vzz_1e21_V_per_m2": 2.76, "asymmetry": 0.02, "isotope": "2H", "quadrupole_coupling_size_MHz": 0.191, "highest_NQR_line_MHz": 0.144}, "H18": {"Vzz_1e21_V_per_m2": 2.88, "asymmetry": 0.05, "isotope": "2H", "quadrupole_coupling_size_MHz": 0.199, "highest_NQR_line_MHz": 0.152}, "H19": {"Vzz_1e21_V_per_m2": 2.67, "asymmetry": 0.03, "isotope": "2H", "quadrupole_coupling_size_MHz": 0.185, "highest_NQR_line_MHz": 0.14}, "C1": {"Vzz_1e21_V_per_m2": 1.66, "asymmetry": 0.17}, "C2": {"Vzz_1e21_V_per_m2": 0.78, "asymmetry": 0.43}, "C3": {"Vzz_1e21_V_per_m2": 1.86, "asymmetry": 0.1}, "C4": {"Vzz_1e21_V_per_m2": 0.76, "asymmetry": 0.33}, "C5": {"Vzz_1e21_V_per_m2": 1.41, "asymmetry": 0.06}, "C6": {"Vzz_1e21_V_per_m2": 1.55, "asymmetry": 0.08}, "C7": {"Vzz_1e21_V_per_m2": 0.55, "asymmetry": 0.22}, "C8": {"Vzz_1e21_V_per_m2": 0.44, "asymmetry": 0.59}, "C9": {"Vzz_1e21_V_per_m2": 2.07, "asymmetry": 0.15}, "C10": {"Vzz_1e21_V_per_m2": 1.73, "asymmetry": 0.24}, "C11": {"Vzz_1e21_V_per_m2": 2.09, "asymmetry": 0.19}, "C12": {"Vzz_1e21_V_per_m2": 1.35, "asymmetry": 0.26}, "C13": {"Vzz_1e21_V_per_m2": 2.23, "asymmetry": 0.5}, "C14": {"Vzz_1e21_V_per_m2": -0.8, "asymmetry": 0.47}, "C15": {"Vzz_1e21_V_per_m2": 4.82, "asymmetry": 0.16}, "O": {"Vzz_1e21_V_per_m2": -17.6, "asymmetry": 0.17, "isotope": "17O", "quadrupole_coupling_size_MHz": 10.9, "highest_NQR_line_MHz": 3.25}}}, "structure": {"cell": {"a": 7.372, "b": 8.35, "c": 11.555, "alpha": 92.63, "beta": 104.01, "gamma": 113.34}, "sites": [["Co", "2i", 0.1777, 0.3182, 0.2189], ["H", "2i", 0.0138, 0.3872, 0.8197], ["H", "2i", 0.0074, 0.1015, 0.7287], ["H", "2i", 0.0888, 0.6303, 0.338], ["H", "2i", 0.088, 0.8036, 0.5152], ["H", "2i", 0.0915, 0.1147, 0.8875], ["H", "2i", 0.1433, 0.1808, 0.4802], ["H", "2i", 0.1379, 0.3904, 0.499], ["H", "2i", 0.1549, 0.65, 0.0231], ["H", "2i", 0.1811, 0.4518, 0.7272], ["H", "2i", 0.1695, 0.8655, 0.0482], ["H", "2i", 0.2691, 0.1626, 0.8015], ["H", "2i", 0.3104, 0.4356, 0.0137], ["H", "2i", 0.3156, 0.9545, 0.2504], ["H", "2i", 0.3783, 0.8336, 0.0184], ["H", "2i", 0.3714, 0.1606, 0.0975], ["H", "2i", 0.3911, 0.6758, 0.2057], ["H", "2i", 0.419, 0.9673, 0.7342], ["H", "2i", 0.4972, 0.4473, 0.5927], ["H", "2i", 0.5169, 0.0562, 0.6128], ["C", "2i", 0.0086, 0.7514, 0.6795], ["C", "2i", 0.0387, 0.4506, 0.7407], ["C", "2i", 0.0502, 0.6316, 0.7588], ["C", "2i", 0.0495, 0.2539, 0.4531], ["C", "2i", 0.0742, 0.8866, 0.7852], ["C", "2i", 0.1162, 0.7662, 0.8639], ["C", "2i", 0.1123, 0.0753, 0.8017], ["C", "2i", 0.2094, 0.7798, 0.9948], ["C", "2i", 0.3617, 0.4247, 0.1077], ["C", "2i", 0.3916, 0.2784, 0.1519], ["C", "2i", 0.4075, 0.5531, 0.2091], ["C", "2i", 0.4593, 0.3172, 0.2821], ["C", "2i", 0.4667, 0.488, 0.3164], ["C", "2i", 0.4681, 0.0215, 0.3152], ["C", "2i", 0.4955, 0.7958, 0.6334], ["O", "2i", 0.427, 0.7422, 0.5241]], "relaxed_in": "r²SCAN+rVV10", "starting_structure": "a measured one from the Crystallography Open Database"}, "ground_state": {"method": "r²SCAN+rVV10", "program": "dft", "energy_above_hull_meV_per_atom": 169, "magnetic_order": "none"}, "notes_on_the_results": {"notes": ["By Löwdin's projections, Co's d orbitals hold 7.80 electrons, and dxy + dx²−y² − (dxz + dyz)/2 − dz² is +0.51, with z along the axis of Vzz. These counts move charge from anions to cations, so they compare only between sites with like neighbours, and to about 0.03 electron. A positive imbalance makes Vzz more positive, but uneven p orbitals, which aren't counted, often outweigh it.", "The remaining notes are on the crystal's structure and ground state.", "Its volume ends 5% smaller than in the measured structure from which it began. The calculation leaves out thermal and zero-point expansion."]}, "run_times": {"this_property": ["r²SCAN+rVV10 single point with electric field gradients (72 atoms, 75 k-points): 30 s on 16 vCPUs (AMD EPYC).", "r²SCAN+rVV10 single point (72 atoms, 75 k-points): 53 s on 16 vCPUs (AMD EPYC).", "Together these used 22 vCPU-minutes."]}}